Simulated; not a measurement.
{"formula": "KUSiO5", "space_group": "C2/c", "property": "Bader charges", "method": {"name": "r²SCAN+U (U = 1 eV on uranium), with Bader's analysis of the density", "program": "our DFT code", "known_error": "In our tests on over 100 crystals, our DFT code's and VASP's mean charges of an element differed by 0.01 e in the median, and by about 0.3 e at most, in perchlorates, where our DFT code's match a calculation with all the electrons."}, "notes": ["Sites are numbered by element in the order of the structure's list, and are given only where an element's atoms differ by 0.05 e or more.", "A Bader charge is not an oxidation state: in a salt it's usually smaller, and in an alloy it also counts how the atoms share the space.", "Our own script averages the atoms' charges, and gives any maximum of the density on a bond between two like atoms of a non-metal or metalloid to those atoms.", "The values leave out spin–orbit coupling.", "The remaining notes are on the crystal's structure and ground state.", "The ground state's moments on uranium are the spins alone, without the orbital moments that spin–orbit coupling brings. The real moments on uranium, and their order, may be quite different, or they may vanish.", "In our tests on UO₂, CeO₂ and CeF₃, the gap in r²SCAN+U was about 1 to 3 eV too narrow (against the measured gaps in Chen and Kaltsoyannis, J. Phys. Chem. C 126, 11426, 2022; Lukens et al., Chemical Science, 2023; and Itoh et al., Journal of Luminescence, 2009).", "With spin–orbit coupling a gap in r²SCAN+U is usually too narrow, so it needn't be nearer the real one than the gap without.", "r²SCAN+U can choose the wrong magnetic order, or give one to a crystal that really has none."], "structure": {"cell": {"a": 7.194, "b": 9.441, "c": 7.887, "beta": 115.3}, "sites": [["K", "4e", 0, 0.3375, 0.25], ["U", "4a", 0, 0, 0], ["Si", "4e", 0, 0.687, 0.25], ["O", "4e", 0, 0.0693, 0.25], ["O", "8f", 0.0836, 0.2117, 0.6271], ["O", "8f", 0.185, 0.4176, 0.8885]], "relaxed_in": "r²SCAN+U (U = 1 eV on uranium)", "starting_structure": "a calculated one from the Alexandria database"}, "values": {"mean_charges_e": {"K": 0.86, "U": 2.93, "Si": 3.31, "O": -1.42}, "charges_of_unlike_sites_e": {"O1": -1.15, "O2": -1.49, "O3": -1.49}, "mean_basin_volumes_Å3": {"K": 18.8, "U": 15.7, "Si": 2.9, "O": 16.7}}, "ground_state": {"method": "r²SCAN+U", "program": "our DFT code", "energy_above_hull_meV_per_atom": 42, "magnetic_order": "antiferromagnetic"}, "run_times": {"this_property": ["Our DFT code, r²SCAN+U single point with Bader charges (16 atoms, 160 k-points, spin-polarised): 68 s on 16 vCPUs (Intel Xeon)."]}}